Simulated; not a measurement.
{"formula": "Pd3PtS4", "space_group": "P4_2/m", "property": "surface energy and band edges", "of": {"face": "(1 0 0)", "terminations": ["Pd, with Pd at 0.19 Å and Pd at 0.39 Å beneath it as cut", "2 S, with Pd at 0.33 Å beneath it as cut"]}, "method": {"name": "r²SCAN on a slab", "program": "dft"}, "notes": ["The slab's two sides differ, so its energy and stress are their means, and any pair of numbers is in the order of the terminations.", "The slab is bare and stoichiometric. A learned potential (PET-OMat) chose its cut.", "The values leave out spin–orbit coupling.", "The remaining notes are on the crystal's structure and ground state.", "The ground state's two gaps alone don't show whether spin–orbit coupling has inverted the bands.", "With spin–orbit coupling a gap in r²SCAN is usually too narrow, unless the bands are inverted, so it needn't be nearer the real one than the gap without."], "caution": "Some of these results are doubtful; see the notes after them.", "values": {"mean_surface_energy_J_per_m2": null, "ionisation_energy_eV": null, "electron_affinity_eV": null}, "structure": {"cell": {"a": 6.455, "c": 6.647}, "sites": [["Pd", "2c", 0, 0.5, 0], ["Pd", "4j", 0.47, 0.2549, 0], ["Pt", "2e", 0, 0, 0.25], ["S", "8k", 0.1925, 0.3057, 0.2285]], "relaxed_in": "r²SCAN", "starting_structure": "a calculated one, made by putting other elements into a structure from the Materials Project or the Crystallography Open Database and relaxing it with the learned potential PET-OMat", "slab": {"atoms": 96, "thickness_A": 19.4, "surface_cell": {"a": 6.65, "b": 12.91, "gamma": 90.0}}}, "ground_state": {"method": "r²SCAN", "program": "dft", "energy_above_hull_meV_per_atom": 4, "magnetic_order": "none"}, "notes_on_the_results": {"notes": ["As cut, the slab seems to have an electric field inside, from a polar cut or from charge that passes between its sides, and it wasn't relaxed. Another termination of this face needn't have one. Such a field tilts a slab's levels, and makes its energy depend on its thickness. So its figures are unreliable, and none is given as a value.", "The cut breaks 14.0 Pd–S (2.33 to 2.37 Å) bonds per nm², besides 4.7 Pd–S (3.33 Å) contacts, for the two new faces together.", "The remaining notes are on the crystal's structure and ground state.", "In r²SCAN, a gap as narrow as this crystal's is often half the real one, or less."], "on_the_method": {"known_error": "None applies, since it gives no value."}}, "run_times": {"this_property": ["The learned potential PET-OMat, first guess at the structure, which DFT may not use (16 atoms): 12 s on 4 vCPUs (AMD EPYC).", "The learned potential PET-OMat, screening and relaxations of candidate slabs, 4 runs: from 2.1 min (at most 128 atoms, 1 face) to 11 min (at most 128 atoms, 13 faces) on 16 vCPUs (AMD EPYC), summing to 18 min.", "r²SCAN relaxation in a fixed cell, 7 runs (cell with vacuum): from 42 s (64 atoms, 9 k-points, 7 steps) to 2.0 min (96 atoms, 16 k-points, 6 steps) on 16 vCPUs (AMD EPYC), summing to 8.2 min.", "r²SCAN single point, 15 runs: from 16 s (32 atoms, 90 k-points) to 3.5 min (96 atoms, 45 k-points, cell with vacuum) on 16 vCPUs (AMD EPYC), summing to 16 min.", "r²SCAN single point (16 atoms, 160 k-points): 24 s on 4 vCPUs (AMD EPYC).", "r²SCAN single point with band energies, 2 runs (cell with vacuum): 2.2 min (80 atoms, 20 k-points, bands at 17 k-points) and 2.9 min (96 atoms, 12 k-points, bands at 14 k-points) on 16 vCPUs (AMD EPYC).", "r²SCAN single point with band energies, 2 runs (16 atoms, bands at 1 k-point): 10 s (54 k-points) and 13 s (5×5×5 k-mesh) on 4 vCPUs (AMD EPYC).", "HSE06 single point with band energies (16 atoms, 54 k-points, bands at 4 k-points): 31 s on 16 vCPUs (AMD EPYC).", "HSE06 single point (16 atoms, 54 k-points): 54 s on 16 vCPUs (AMD EPYC).", "HSE06 single point with band energies (16 atoms, 54 k-points, bands at 3 k-points): 42 s on 16 vCPUs (AMD EPYC).", "HSE06 single point, 3 runs (cell with vacuum): from 2.0 min (48 atoms, 6 k-points) to 5.3 min (64 atoms, 9 k-points) on 16 vCPUs (AMD EPYC), summing to 10 min.", "Together these used 16 vCPU-hours.", "These runs were for 4 cuts of its faces together."]}}